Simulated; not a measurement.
{"material": "A free film of cubic (fluorite, Fm-3m) CeO2 with (111) faces, 5 layers of cations thick, at its crystal's own lattice, with 3 × (HF taken up) on each face of the cell", "series": ["A free film of cubic (fluorite, Fm-3m) CeO2 with (111) faces, 5 layers of cations thick, at its crystal's own lattice, with both faces ended alike. What changes is the ending.", "A free film of cubic (fluorite, Fm-3m) CeO2 with (111) faces, 5 layers of cations thick, at its crystal's own lattice, with n × (HF taken up) on each face of the cell. What changes is the number n."], "method": "Plane-wave PAW DFT in VASP 6.6.1, with static nuclei and a 600 eV cutoff, on a neutral periodic film of Ce20O40F6H6 with 14 Å of vacuum and a dipole correction. It was cut from the crystal's r²SCAN+rVV10 structure (indexed on a cell of 5.427, 5.427 and 5.427 Å at 90.0°, 90.0° and 90.0°), with a face of 7.675 × 7.675 Å at 60.0°. Energies are on a 1×2 k-mesh that is shifted off Γ. Levels are on a 2×2 one with Γ, which can miss a band's edge, and so are HSE06's energies, as differences from r²SCAN+rVV10's. One-shot HSE06 is HSE06's energy and levels on r²SCAN+rVV10's orbitals, without self-consistency. There is no vibrational energy, substrate or electrode. The learned potential PET-MAD, with an electrostatic term of ours, relaxed 543 arrangements of a face on 1 cut of the crystal, with the inside held, and then 48 whole films. With its steps, r²SCAN+rVV10 relaxed 4 structures, and this is the lowest that keeps the phase. The others ended +0.02, +0.02 and +0.04 eV from it. No larger cell was searched, and no other phase unless the film fell into it. Every atom was free, with no symmetry. The other functionals' values are single points on that structure and on its crystal's. By our own marks, a film keeps its phase if at most a twentieth of its middle layers' bonds break, as few are new, and as vectors they lie within 0.35 Å of the crystal's on average. A bond that moves by over 1.2 Å counts as broken.", "known_errors": ["We have no measured energy for this sort of ending.", "The crystals' ionisation energies in HSE06, one-shot or self-consistent, against 9 from photoemission on oxides and GaN: 7% off on average (our mark is 10%), and 3 are too large in size; the changes between them are 71% off (mark 50%), and 24 of 27 go the right way. This missed our marks.", "A search with twice the effort, from another seed, found a lower form, by over 0.02 J/m², in 3 of 34 films with an ending or moved ions that keep their phase. The largest gain was 0.09 J/m², or 8% of their mean surface energy.", "The records give the forms so found, but a film with no such start may have missed as much.", "With hydrogen on the faces, the levels depend on which of several nearly tied arrangements is lowest. In 33 of our first 94 watered films with several forms, those within 0.1 eV of each other differed by over 0.5 eV in the vacuum's step, and by up to 1.9 eV, or 30% of an ionisation energy.", "In PBEsol, Quantum ESPRESSO's energies for each area differ from VASP's by 1.1% on average, in 82 of our bare films.", "On average over the 20 of our bare CeO2 films that had both, one-shot HSE06 differs from self-consistent HSE06 by 1.1% in the energy for each area, -0.05 eV (-0.7%) in the ionisation energy and +1.02 eV (+32.1%) in the gap."], "thickness_at_the_crystal's_density_nm": 1.57, "r²SCAN+rVV10_phase": "Of the 64 bonds that its middle has as cut, it has broken 0, and it has made 0 new. As vectors they lie 0.03 Å from the crystal's. The coordination there is 8.0. So it keeps its phase.", "energies": {"about": "The film's energy over that of its crystal and the gases, for the area of its two faces, so it's their mean. The cell takes up 6 HF, as free molecules at 0 K.", "surface_energy_J_per_m2": {"r²SCAN+rVV10": -0.22, "r²SCAN": -0.345, "PBEsol": -0.29, "LDA": -0.386, "one-shot HSE06": -0.326}, "the_compound's_usual_phase": "cubic (fluorite, Fm-3m)", "the_film's_energy_over_that_phase's_crystal_and_the_gases_meV_per_cation": {"r²SCAN+rVV10": -70.0, "r²SCAN": -109.7, "PBEsol": -92.2, "LDA": -122.8, "one-shot HSE06": -103.9}, "coverage": "5.88 × (HF taken up) per nm²", "energy_of_the_change_from_the_bare_film_eV": {"for": "each (HF taken up)", "r²SCAN+rVV10": -1.353, "r²SCAN": -1.26, "PBEsol": -1.185, "LDA": -1.491, "one-shot HSE06": -1.198, "methods_agree_on_the_sign": "yes"}}, "r²SCAN+rVV10_stress": {"about": "The film's stress beyond its crystal's, as the mean of its two faces. It's positive where a face would shrink, and x is along the cell's first axis.", "surface_stress_N_per_m": {"xx": -0.4, "yy": -0.46, "xy": 0.0}}, "levels_eV": {"the_top's_vacuum_over_the_bottom's": {"r²SCAN+rVV10": 0.0, "r²SCAN": 0.0, "PBEsol": 0.0, "LDA": 0.0}, "about_the_edges": "Against the vacuum beside each face. The film's own edges are its last filled and first empty levels, wherever in the film they lie. The crystal's edges are those of the bulk, placed by the mean potential at the middle layers' cations, so they leave out surface states and confinement.", "the_film's_own_edges": {"r²SCAN+rVV10": {"top": {"ionisation_energy": 7.94, "electron_affinity": 5.79}, "bottom": {"ionisation_energy": 7.95, "electron_affinity": 5.79}, "gap": 2.16}, "one-shot HSE06": {"top": {"ionisation_energy": 8.5, "electron_affinity": 4.05}, "bottom": {"ionisation_energy": 8.5, "electron_affinity": 4.05}, "gap": 4.46}}, "the_crystal's_edges": {"r²SCAN+rVV10": {"top": {"ionisation_energy": 7.95, "electron_affinity": 5.78}, "bottom": {"ionisation_energy": 7.95, "electron_affinity": 5.78}, "gap": 2.18}, "one-shot HSE06": {"top": {"ionisation_energy": 8.5, "electron_affinity": 4.05}, "bottom": {"ionisation_energy": 8.5, "electron_affinity": 4.06}, "gap": 4.44}}, "change_in_the_crystal's_ionisation_energy_from_the_bare_film_as_the_faces'_mean": {"r²SCAN+rVV10": 1.28, "one-shot HSE06": 1.29, "methods_agree_on_the_sign": "yes"}}, "r²SCAN+rVV10_structure": {"about": "Coordinations are Hoppe's effective ones, with their weighted bond lengths. An anion's charge is Bader's, with its hydrogens'. A face's anions are those down to 1.2 Å under its outer layer of cations.", "space_group_within_0.05_A": "C2", "its_cut_leaves_two_like_faces": true, "the_crystal": {"coordination": 8.0, "bond_A": 2.35, "bader_charge_e": 2.39, "anions": ["8 O on 4 cations at 2.35 Å, -1.19 e"]}, "layers_of_cations_from_the_top": {"coordination": [7.2, 8.0, 8.0, 8.0, 7.2], "bond_A": [2.311, 2.349, 2.35, 2.349, 2.311], "bader_charge_e": [2.43, 2.39, 2.39, 2.39, 2.43]}, "spacings_between_them_A": [3.139, 3.135, 3.135, 3.139], "their_changes_from_the_crystal's_percent": [0.2, 0.0, 0.0, 0.2], "each_face's_anions_and_any_foreign_ones_inside": {"top": ["2 F on 1 cation at 2.14 Å, -0.70 e", "1 F on 3 cations at 2.41 Å, -0.76 e", "2 O on 3 cations at 2.24 Å, -1.12 e", "4 O on 4 cations at 2.36 Å, -1.19 e", "1 OH on 3 cations at 2.45 Å, -0.62 e", "1 OH2 on 1 cation at 2.53 Å, +0.05 e"], "bottom": ["2 F on 1 cation at 2.14 Å, -0.70 e", "1 F on 3 cations at 2.41 Å, -0.76 e", "2 O on 3 cations at 2.25 Å, -1.12 e", "4 O on 4 cations at 2.36 Å, -1.19 e", "1 OH on 3 cations at 2.45 Å, -0.62 e", "1 OH2 on 1 cation at 2.54 Å, +0.05 e"]}, "cell_A": [[7.675, 0.0, 0.0], [3.837, 6.646, 0.0], [0.0, 0.0, 31.5]], "fractional_positions": {"H": "0.5998 0.8055 0.7780; 0.8018 0.6035 0.7779; 0.0020 0.0062 0.7607; 0.0067 0.9967 0.2393; 0.4037 0.3993 0.2220; 0.4038 0.1972 0.2220", "O": "0.7436 0.7473 0.7723; 0.9873 0.9912 0.7306; 0.4942 0.0177 0.7152; 0.0139 0.4980 0.7152; 0.6559 0.6599 0.6761; 0.1530 0.1567 0.6741; 0.1700 0.6795 0.6733; 0.6756 0.1738 0.6733; 0.8271 0.8307 0.6262; 0.3279 0.3320 0.6255; 0.8330 0.3390 0.6229; 0.3351 0.8367 0.6228; 0.9948 0.9996 0.5752; 0.4959 0.4987 0.5751; 0.5003 0.0035 0.5742; 0.9994 0.5037 0.5741; 0.1638 0.1663 0.5253; 0.1658 0.6694 0.5249; 0.6624 0.6675 0.5249; 0.6652 0.1692 0.5246; 0.8329 0.8337 0.4755; 0.3285 0.3353 0.4751; 0.8338 0.3334 0.4751; 0.3286 0.8366 0.4748; 0.5016 0.4992 0.4260; 0.5023 0.9993 0.4259; 0.9931 0.5042 0.4249; 0.9928 0.0033 0.4248; 0.1702 0.1661 0.3772; 0.1705 0.6639 0.3771; 0.6584 0.6709 0.3746; 0.6562 0.1723 0.3738; 0.8478 0.8291 0.3268; 0.8480 0.3234 0.3267; 0.3082 0.8462 0.3259; 0.3142 0.3429 0.3239; 0.5102 0.5048 0.2848; 0.5103 0.9852 0.2848; 0.9770 0.0116 0.2694; 0.4893 0.2555 0.2277", "F": "0.3484 0.8456 0.7686; 0.8421 0.3520 0.7685; 0.4871 0.4908 0.7258; 0.9762 0.5121 0.2742; 0.1922 0.6508 0.2315; 0.1921 0.1573 0.2315", "Ce": "0.3319 0.8395 0.7008; 0.8357 0.3357 0.7008; 0.8241 0.8278 0.6994; 0.3268 0.3305 0.6958; 0.6665 0.1680 0.5999; 0.1643 0.6703 0.5999; 0.6634 0.6673 0.5994; 0.1626 0.1664 0.5989; 0.9973 0.5020 0.5001; 0.9967 0.0014 0.5000; 0.4985 0.0014 0.5000; 0.4979 0.5009 0.4999; 0.3275 0.8365 0.4011; 0.3292 0.3356 0.4006; 0.8331 0.3326 0.4002; 0.8330 0.8348 0.4001; 0.6557 0.6723 0.3043; 0.6503 0.1751 0.3006; 0.1699 0.6671 0.2992; 0.1698 0.1634 0.2992"}}, "run_times": ["a crystal's r²SCAN+rVV10 relaxation in VASP, with steps from PET-MAD (12 atoms): 352 s on 16 vCPUs (AMD EPYC).", "a search of the faces with the learned potential PET-MAD, 5 runs (60 to 72 atoms): 250 to 492 s each on 16 vCPUs (AMD EPYC, Intel Xeon).", "a film's r²SCAN+rVV10 relaxation in VASP, with steps from PET-MAD, 6 runs (60 to 72 atoms): 787 to 2,291 s each on 16 vCPUs (AMD EPYC, Intel Xeon).", "relaxations with the learned potential PET-MAD, 3 runs (60 to 72 atoms): 48 to 51 s each on 8 vCPUs (AMD EPYC, Intel Xeon).", "a film's single points in VASP, in r²SCAN+rVV10, r²SCAN, PBEsol and the LDA, with Bader's charges by critic2, 2 runs (60 to 72 atoms): 1,842 to 2,055 s each on 16 vCPUs (Intel Xeon).", "a film's one-shot HSE06 single point in VASP, after one in r²SCAN+rVV10 (72 atoms): 1,641 s on 32 vCPUs (AMD EPYC).", "a crystal's single points in VASP, in r²SCAN+rVV10, r²SCAN, PBEsol and the LDA, with Bader's charges by critic2 (12 atoms): 293 s on 8 vCPUs (AMD EPYC).", "a crystal's one-shot HSE06 single point in VASP, after one in r²SCAN+rVV10, 2 runs (12 atoms): 158 to 284 s each on 8 vCPUs (AMD EPYC).", "a crystal's single points in VASP, in r²SCAN+rVV10, r²SCAN, PBEsol and the LDA, with Bader's charges by critic2 (12 atoms): 230 s on 16 vCPUs (AMD EPYC).", "a film's one-shot HSE06 single point in VASP, after one in r²SCAN+rVV10 (60 atoms): 2,303 s on 16 vCPUs (Intel Xeon).", "a molecule's r²SCAN+rVV10 relaxation in VASP, and its single points in the other functionals (2 atoms): 496 s on 16 vCPUs (AMD EPYC)."]}